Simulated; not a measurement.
{"formula": "ScHfZr2P4", "space_group": "P2/m", "property": "electric field gradients and quadrupole couplings", "method": {"name": "r²SCAN", "program": "dft", "known_error": "In our tests on 74 crystals, 83 quadrupole couplings of various elements lay typically 10% from the measured ones, and within 25% four times in five, though small ones can be far off."}, "notes": ["The gradients are for atoms at rest. Vzz is the tensor's principal value of largest size. A coupling is the size of eQVzz/h, for the isotope's tabulated quadrupole moment Q (Stone, IAEA, INDC(NDS)-0833, 2021). A site's number counts its element's sites in the structure's order.", "Spin–orbit coupling is left out, which can move the gradients at and beside Hf. In our tests it moved some heavy elements' by next to nothing, and Bi's in Bi₂Se₃ by over half."], "caution": "Some of these results are doubtful; see the notes after them.", "values": {"sites": {"Sc": {"Vzz_1e21_V_per_m2": -0.25, "asymmetry": 0.41, "Vzz_axis": "along b", "isotope": "45Sc", "quadrupole_coupling_size_MHz": 1.34, "highest_NQR_line_MHz": 0.282}, "Hf": {"Vzz_1e21_V_per_m2": -2.49, "asymmetry": 0.34, "isotope": "177Hf", "quadrupole_coupling_size_MHz": 203, "highest_NQR_line_MHz": 42.9}, "Zr1": {"Vzz_1e21_V_per_m2": -0.92, "asymmetry": 0.58, "isotope": "91Zr", "quadrupole_coupling_size_MHz": 3.9, "highest_NQR_line_MHz": 1.11}, "Zr2": {"Vzz_1e21_V_per_m2": -0.75, "asymmetry": 0.17, "isotope": "91Zr", "quadrupole_coupling_size_MHz": 3.18, "highest_NQR_line_MHz": 0.949}, "P1": {"Vzz_1e21_V_per_m2": 0.08, "asymmetry": 0.96}, "P2": {"Vzz_1e21_V_per_m2": -0.02}}}, "structure": {"cell": {"a": 6.459, "b": 3.727, "c": 6.467, "beta": 109.37}, "sites": [["Sc", "1a", 0, 0, 0], ["Hf", "1e", 0.5, 0.5, 0], ["Zr", "1f", 0, 0.5, 0.5], ["Zr", "1g", 0.5, 0, 0.5], ["P", "2m", 0.2522, 0, 0.7539], ["P", "2n", 0.25, 0.5, 0.2469]], "relaxed_in": "r²SCAN", "starting_structure": "a calculated one from the Alexandria database"}, "ground_state": {"method": "r²SCAN", "program": "dft", "energy_above_hull_meV_per_atom": 29, "magnetic_order": "none"}, "notes_on_the_results": {"notes": ["At Sc, a coarser mesh of k-points changes the gradient by 6%.", "At Hf, Zr1, Zr2, P1 and P2, a coarser mesh of k-points may change the gradient by up to a quarter, or by 0.04 × 10²¹ V/m² where it is small.", "At P2 the asymmetry comes out as 0.01. Only Vzz is given as a value, and it shows only that the gradient is near zero, since in a metal so small a one may be mostly the k-mesh's noise.", "Where the asymmetry is near 1, Vzz's sign and axis say little."]}, "run_times": {"this_property": ["r²SCAN single point with electric field gradients, 2 runs (8 atoms): 14 s (1,260 k-points) and 27 s (2,662 k-points) on 16 vCPUs (AMD EPYC)."]}}